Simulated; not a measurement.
{"formula": "MgCo4O8", "space_group": "C2/m", "property": "relaxed structure and formation energy", "method": {"name": "r²SCAN+U (U = 2.3 eV on Co)", "program": "dft", "known_error": "On oxides and halides with a U in our tests, it missed measured formation enthalpies by 0.03 eV per atom and volumes by 1% on average. Its competing phases and elements may have used any of our builds. Put on one zero, their energies agreed within 0.13 meV per atom in nine of ten, but about one magnetic run in fifty ended in another state."}, "notes": ["The hull is built from a list of measured and predicted phases of these elements, in the same method. Most of those were relaxed by a learned potential and then loosely by DFT, which in a few left the potential's cell as it was.", "The energies of the metals with a U, and of O₂, F₂ and Cl₂, each have a shift that is fitted to measured formation enthalpies.", "A label such as Co1 counts that element's sites, in the structure's order.", "The formation energy is relative to hcp Mg, Co's fitted energy and O₂'s fitted energy.", "Its gap is called direct or indirect in the zone of the magnetic cell, which is twice as large as the crystal's primitive cell and folds its bands.", "In our tests on oxides, the gap in r²SCAN with a U missed measured ones by 0.5 eV on average, and was about as often too wide as too narrow.", "r²SCAN+U can choose the wrong magnetic order, or give one to a crystal that really has none."], "caution": "Some of these results are doubtful; see the notes after them.", "values": {"formation_energy_eV_per_atom": -1.315, "energy_above_hull_meV_per_atom": 113, "band_gap_eV": 1.53, "gap_is_direct": false, "least_direct_gap_eV": 1.66, "density_g_per_cm3": 5.1, "volume_Å3_per_atom": 9.72, "magnetic_order": "antiferromagnetic", "kind_of_order_is_decided_in_this_method": true, "net_moment_μB_per_formula_unit": 0.0, "dimensions_of_bonding": 3, "is_polar": false, "nearest_neighbours_Å": {"Co–O": 1.87, "Mg–O": 2.07}, "neighbours": {"Mg": "6 O at 2.07 Å [MgO₆ octahedron, angles 83 to 97°]", "Co1 and Co2": "6 O at 1.90 to 1.93 Å [CoO₆ octahedron, angles 81 to 99°]", "Co3": "6 O (4 at 1.87 and 2 at 1.89 Å) [CoO₆ octahedron, angles 82 to 98°]", "O1 and O3": "3 Co at 1.87 to 1.93 Å and 1 Mg at 2.07 Å", "O2": "3 Co (2 at 1.87 and 1 at 1.92 Å)"}, "shortest_distances_of_other_pairs_Å": {"Co–Co": 2.79, "Mg–Co": 2.84}, "lowest_mixture_of_other_formulas": [{"formula": "MgCo2O4", "space_group": "Fd-3m", "share_of_atoms": 0.538, "formation_energy_eV_per_atom": -1.78, "structure_is_from": "the Materials Project"}, {"formula": "Co3O4", "space_group": "Fd-3m", "share_of_atoms": 0.359, "formation_energy_eV_per_atom": -1.309, "structure_is_from": "the Materials Project"}, {"formula": "O2", "share_of_atoms": 0.103}], "energy_above_that_mixture_meV_per_atom": 113}, "structure": {"cell": {"a": 9.862, "b": 5.681, "c": 5.585, "beta": 126.13}, "sites": [["Mg", "2a", 0, 0, 0], ["Co", "2b", 0, 0.5, 0], ["Co", "2d", 0, 0.5, 0.5], ["Co", "4e", 0.25, 0.25, 0], ["O", "4i", 0.2581, 0, 0.2317], ["O", "4i", 0.261, 0, 0.7949], ["O", "8j", 0.0164, 0.271, 0.7706]], "relaxed_in": "r²SCAN+U (U = 2.3 eV on Co)", "before_relaxation": {"source": "a calculated one from the Materials Project", "space_group": "C2/m", "cell": {"a": 10.023, "b": 5.755, "c": 5.711, "beta": 124.27}, "sites": [["Mg", "2a", 0, 0, 0], ["Co", "2b", 0, 0.5, 0], ["Co", "2d", 0, 0.5, 0.5], ["Co", "4e", 0.25, 0.25, 0], ["O", "4i", 0.2496, 0, 0.2183], ["O", "4i", 0.2687, 0, 0.8035], ["O", "8j", 0.021, 0.2674, 0.7805]]}}, "notes_on_the_results": {"notes": ["DFT reaches this structure both by itself and after a learned potential has taken the relaxation's first steps. No distortion of lower symmetry was looked for, except any that an order of spins or orbitals brings, so the crystal may be unstable against one.", "The crystal's structure is within 0.1 Å of space group R-3m.", "Through its 6 O, Mg shares edges with 6 Co, and corners with 6 Co. Through their 6 O, Co1 and Co3 each share edges with 2 Mg and 6 Co. Through its 6 O, Co2 shares edges with 6 Co, and corners with 6 Mg.", "Another structure of this formula, one from the Materials Project in space group C2, lies 19 meV per atom below the crystal. That structure has a formation energy of −1.334 eV per atom and 9.9 Å³ per atom, and is listed with 13 atoms in its primitive cell. On its own mesh of k-points, that structure's gap is 1.5 eV in r²SCAN+U (a full calculation may find another magnetic order, and a gap that differs by about 1 eV).", "Occupations of the d shells' natural orbitals, out of 1 for each spin, with U = 2.3 eV on Co: Co1, 0.99 × 2, 0.98, 0.35, 0.33 in both spins; Co2, 1.00, 0.99 × 2, 0.31 × 2 in both spins; Co3, majority 1.00 × 2, 0.99, 0.57, 0.54 and minority 0.99 × 2, 0.48, 0.38, 0.17.", "The electrons with a U may settle in several states, and this is the lowest that a search found in this cell. The orbitals with a U have less symmetry than the starting structure, and the atoms were free to follow."]}, "run_times": {"relaxation_and_ground_state": ["The learned potential PET-OMat, first guess at the structure, which DFT may not use (13 atoms): 10 s on 4 vCPUs (AMD EPYC).", "r²SCAN+U single point, 19 runs (13 atoms): from 10 s (48 k-points, light settings) to 2.2 min (4×4×4 k-mesh, spin-polarised) on 4 vCPUs (Intel Xeon), summing to 16 min.", "r²SCAN+U single point, 13 runs (spin-polarised, light settings): from 8 s (26 atoms, 24 k-points) to 75 s (13 atoms, 5×5×5 k-mesh) on 16 vCPUs, summing to 5.2 min.", "r²SCAN+U search for the lowest filling of the orbitals, 4 runs (spin-polarised, light settings): from 2.5 min (26 atoms, 15 k-points) to 21 min (13 atoms, 3×3×3 k-mesh) on 4 vCPUs (Intel Xeon), summing to 51 min.", "r²SCAN+U single point, 6 runs (13 atoms, 4×4×4 k-mesh, spin-polarised): 2.2 to 13 min each on 4 vCPUs (Intel Xeon), summing to 41 min.", "r²SCAN+U single point, 2 runs (13 atoms, 5×5×5 k-mesh, spin-polarised, light settings): 31 s to 3.5 min each on 16 vCPUs.", "r²SCAN+U relaxation, 8 runs (spin-polarised): from 32 s (13 atoms, 48 k-points, 7 steps) to 1.9 min (13 atoms, 7×7×7 k-mesh, 14 steps) on 16 vCPUs, summing to 7.7 min.", "r²SCAN+U single point with band energies, 2 runs (26 atoms, 180 k-points, spin-polarised): 55 s (bands at 25 k-points) and 91 s (bands at 159 k-points) on 16 vCPUs.", "Together these used 12 vCPU-hours."]}}